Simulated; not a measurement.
{"formula": "CdAl4Sb4S", "space_group": "R3m", "property": "point defect", "of": {"defect": "C on Sb's site", "site": ["Sb", "3a", 0, 0, 0.744]}, "method": {"name": "r²SCAN+rVV10 supercell at one k-point, searched from several starting structures in PBEsol, corrected for its size, and set against HSE06's band edges", "program": "VASP 6.6.1, with our DFT code for the band edges and the permittivity, and pydefect 0.10.1 for the correction", "known_error": "Twenty-four acceptors' levels were 0.26 eV from measured ones on average, and mostly too deep; formation energies were 0.5 eV off for Schottky and Frenkel pairs, nearly all in halides, and a like calculation of neutral oxygen vacancies was 0.8 eV off."}, "notes": ["Only the nearest neighbours are listed, so longer bonds may be left out.", "The remaining notes are on the crystal's structure and ground state.", "Without spin–orbit coupling, a narrow gap in r²SCAN+rVV10 of a compound of Sb, Te, Hg or Tl can be too wide as well as too narrow.", "With spin–orbit coupling a gap in r²SCAN+rVV10 is usually too narrow, so it needn't be nearer the real one than the gap without."], "caution": "Some of these results are doubtful; see the notes after them.", "structure": {"cell": {"a": 4.325, "c": 52.529}, "sites": [["Cd", "3a", 0, 0, 0], ["Al", "3a", 0, 0, 0.1961], ["Al", "3a", 0, 0, 0.3936], ["Al", "3a", 0, 0, 0.5973], ["Al", "3a", 0, 0, 0.7948], ["Sb", "3a", 0, 0, 0.1452], ["Sb", "3a", 0, 0, 0.5465], ["Sb", "3a", 0, 0, 0.744], ["Sb", "3a", 0, 0, 0.9475], ["S", "3a", 0, 0, 0.3504]], "relaxed_in": "r²SCAN+rVV10", "starting_structure": "a calculated one, made by putting other elements into a structure from the Materials Project or the Crystallography Open Database and relaxing it with the learned potential PET-OMat"}, "values": {"host_band_gap_eV": 1.34, "stable_charges": [0, -1], "transition_levels": [{"charges": "0/-1", "above_valence_band_eV": 0.05, "below_conduction_band_eV": 1.29, "kind": "shallow acceptor"}], "formation_energy_with_fermi_level_at_valence_band_top_eV": {"0": 2.69, "-1": 2.74}, "formation_energy_with_fermi_level_in_mid_gap_eV": 2.06, "growth_for_these_energies": {"favours_the_defect": "most", "chemical_potentials_from_elements_at_0_K_eV": {"C": -0.81, "Sb": -0.16}, "in_equilibrium_with": ["the phases into which the crystal would decompose, in its place", "elemental Cd", "solid Al₂S₃ from the Materials Project", "solid AlSb from the Materials Project", "solid CdSb from the Materials Project", "solid Al₄CS₄ from our own calculations"]}}, "ground_state": {"method": "r²SCAN+rVV10", "program": "our DFT code", "energy_above_hull_meV_per_atom": 16, "magnetic_order": "none"}, "notes_on_the_results": {"notes": ["Charges from +1 to −1 were calculated, in a supercell of 70 atoms whose images lie 11.4 Å apart. There, at one mean-value k-point, away from Γ, VASP relaxed twelve defect structures with PBEsol, and then, with r²SCAN+rVV10, the best at each charge that the defect held. A relaxation stops, often at its first step in the second functional, once it is predicted to gain under 4 meV more in the first or 8 meV in the second, and that gain is counted. One that runs out of steps may have up to 50 meV left. The size correction (after Kumagai and Oba) uses a static permittivity of 11.3. Of three sites it is on the one that is lowest at a charge of −1, by 0.09 and 0.57 eV in PBEsol. Its other charges were started only there, and on another site its levels may differ. Of the four sites that Sb has, only three were calculated.", "Aligned by the mean electrostatic potential, HSE06's valence-band top lies 0.20 eV below r²SCAN+rVV10's, and its conduction-band bottom 0.17 eV above r²SCAN+rVV10's, whose gap is 0.97 eV with the supercell's settings. These values leave out spin–orbit coupling, which narrows the ground state's gap by 0.20 eV. Unless it is said below, a deep level stays put while those edges move, so its depth changes by that edge's shift.", "The level (0/−1) is shallow: no deeper state of its hole was found by a search that began in PBEsol, and a hydrogen-like model with a calculated band mass of 0.48 free-electron masses binds it by roughly 0.051 eV.", "At a charge of −1, it has 4 Al at 2.04 Å, where Sb had 4 Al at 2.66 Å.", "These energies put the crystal 16 meV per atom above its competing phases of other formulas, which is within the functional's error, so it is taken as level with them, which narrows the chemical potentials' range or fixes them.", "With the Fermi level at the valence-band top, the formation energy is 4.78 eV at a charge of +1. By these runs that charge is never stable, and in a larger cell the defect may not keep it."]}, "run_times": {"this_property": ["Our DFT code, r²SCAN single point, 2 runs (10 atoms): 10 s (49 k-points) and 15 s (169 k-points) on 4 vCPUs (AMD EPYC).", "Our DFT code, r²SCAN single point with band energies, 2 runs (10 atoms, 49 k-points): 8 s (bands at 3 k-points) and 13 s (bands at 28 k-points) on 4 vCPUs (AMD EPYC).", "Our DFT code, HSE06 single point (10 atoms, 64 k-points): 55 s on 16 vCPUs (Intel Xeon).", "Our DFT code, r²SCAN single point with band energies (10 atoms, 100 k-points, bands at 4 k-points): 16 s on 4 vCPUs (Intel Xeon Platinum 8124M).", "Our DFT code, r²SCAN DFPT Γ-point phonons, permittivity and Born charges with their ground state (10 atoms, 100 k-points, 200-point k-mesh for the density and further k-points of its own for the field's response): 5.7 min on 4 vCPUs (Intel Xeon 6975P-C).", "pydefect, finite-size charge corrections, 11 runs: 1 to 4 s each on 4 vCPUs, summing to 39 s.", "Its runs, timed or not, include those on the perfect crystal, and any on an element, but not those behind its hull of competing phases."]}}